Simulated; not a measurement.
{"formula": "Ba2MgP2", "space_group": "Ibam", "property": "electric field gradients and quadrupole couplings", "method": {"name": "r²SCAN+rVV10", "program": "dft", "known_error": "In our tests on 74 crystals, 83 quadrupole couplings of various elements lay typically 10% from the measured ones, and within 25% four times in five, though small ones can be far off."}, "notes": ["The gradients are for atoms at rest. Vzz is the tensor's principal value of largest size. A coupling is the size of eQVzz/h, for the isotope's tabulated quadrupole moment Q (Stone, IAEA, INDC(NDS)-0833, 2021)."], "caution": "Some of these results are doubtful; see the notes after them.", "values": {"sites": {"Ba": {"Vzz_1e21_V_per_m2": -7.55, "asymmetry": 0.14, "isotope": "137Ba", "quadrupole_coupling_size_MHz": 43.1, "highest_NQR_line_MHz": 21.6}, "Mg": {"Vzz_1e21_V_per_m2": -0.44, "asymmetry": 0.99, "isotope": "25Mg", "quadrupole_coupling_size_MHz": 2.11, "highest_NQR_line_MHz": 0.558}, "P": {"Vzz_1e21_V_per_m2": 0.95, "asymmetry": 0.99}}}, "structure": {"cell": {"a": 7.023, "b": 13.079, "c": 6.462}, "sites": [["Ba", "8j", 0.1725, 0.3564, 0], ["Mg", "4a", 0, 0, 0.25], ["P", "8j", 0.2095, 0.1078, 0]], "relaxed_in": "r²SCAN+rVV10", "starting_structure": "a calculated one from the Alexandria database"}, "ground_state": {"method": "r²SCAN+rVV10", "program": "dft", "energy_above_hull_meV_per_atom": 0, "magnetic_order": "none"}, "notes_on_the_results": {"notes": ["Where the asymmetry is near 1, Vzz's sign and axis say little.", "The remaining notes are on the crystal's structure and ground state.", "At its size, the gap in r²SCAN+rVV10 is typically 20 to 40% too narrow, by our tests, and can be under half the real one."]}, "run_times": {"this_property": ["r²SCAN+rVV10 single point with electric field gradients (10 atoms, 128 k-points): 24 s on 4 vCPUs (AMD EPYC)."]}}